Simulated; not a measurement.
{"formula": "YZrZn", "space_group": "P4/nmm", "property": "relaxed structure and formation energy", "method": {"name": "r²SCAN", "program": "dft", "known_error": "On alloys and other crystals with few anions or none in our tests, it missed measured formation enthalpies by 0.05 eV per atom and volumes by 1.5% on average. Its competing phases and elements may have used any of our builds. Put on one zero, their energies agreed within 0.13 meV per atom in nine of ten, but about one magnetic run in fifty ended in another state."}, "notes": ["The hull is built from a list of measured and predicted phases of these elements, in the same method. Most of those were relaxed by a learned potential and then loosely by DFT, which in a few left the potential's cell as it was.", "In our tests the cohesive energies of 22 transition metals missed by 0.4 eV per atom on average, and a compound carries its elements' errors in proportion.", "The states at the Fermi level are averaged over about 0.1 eV.", "The formation energy is relative to hcp Y (ferromagnetic in r²SCAN, unlike the real metal; the moments lower that metal by about 40 meV per Y atom), ω-Zr (lower in r²SCAN than its usual form) and hcp Zn.", "Our list of phases has no other structure of this formula, so none was compared."], "values": {"formation_energy_eV_per_atom": -0.178, "energy_above_hull_meV_per_atom": 79, "cohesive_energy_eV_per_atom": 3.94, "band_gap_eV": 0.0, "states_at_fermi_level_per_eV_per_atom": 0.97, "unenhanced_sommerfeld_coefficient_mJ_per_K2_per_mol_of_atoms": 2.28, "density_g_per_cm3": 5.73, "volume_Å3_per_atom": 23.72, "magnetic_order": "none", "dimensions_of_bonding": 3, "is_polar": false, "nearest_neighbours_Å": {"Zr–Zn": 2.83, "Y–Zn": 2.89}, "neighbours": {"Y": "5 Zn (1 at 2.89 and 4 at 3.25 Å) and 4 Zr at 3.39 Å", "Zr": "4 Zn at 2.83 Å, 4 Zr at 3.15 Å and 4 Y at 3.39 Å [cuboctahedron]", "Zn": "4 Zr at 2.83 Å and 5 Y (1 at 2.89 and 4 at 3.25 Å)"}, "shortest_distances_of_other_pairs_Å": {"Y–Y": 3.77}, "lowest_mixture_of_other_formulas": [{"formula": "YZn", "space_group": "Pm-3m", "share_of_atoms": 0.667, "formation_energy_eV_per_atom": -0.385, "structure_is_from": "the Materials Project"}, {"formula": "Zr", "share_of_atoms": 0.333}], "energy_above_that_mixture_meV_per_atom": 79}, "structure": {"origin_choice": 2, "cell": {"a": 4.449, "c": 7.188}, "sites": [["Y", "2c", 0.25, 0.25, 0.3549], ["Zr", "2a", 0.75, 0.25, 0], ["Zn", "2c", 0.25, 0.25, 0.7567]], "relaxed_in": "r²SCAN", "before_relaxation": {"source": "a calculated one from the Alexandria database", "space_group": "P4/nmm", "origin_choice": 2, "cell": {"a": 4.421, "c": 7.344}, "sites": [["Y", "2c", 0.25, 0.25, 0.3515], ["Zr", "2a", 0.75, 0.25, 0], ["Zn", "2c", 0.25, 0.25, 0.7513]]}}, "notes_on_the_results": {"notes": ["DFT reaches this structure both by itself and after a learned potential has taken the relaxation's first steps. No distortion of lower symmetry was looked for, except any that an order of spins or orbitals brings, so the crystal may be unstable against one.", "No lower state came from starting with parallel or opposed spins."]}, "run_times": {"relaxation_and_ground_state": ["The learned potential PET-MAD, first guess at the structure, which DFT may not use (6 atoms): 9 s on 4 vCPUs (AMD EPYC).", "r²SCAN single point, 18 runs: from 4 s (6 atoms, 300 k-points, light settings) to 17 s (12 atoms, 196 k-points, spin-polarised, light settings) on 4 vCPUs (AMD EPYC), summing to 2.9 min.", "r²SCAN single point, 2 runs (12 atoms, spin-polarised, light settings): 17 s (200 k-points) and 28 s (192 k-points) on 16 vCPUs (Intel Xeon).", "r²SCAN relaxation, 2 runs (6 atoms, 294 k-points, spin-polarised): 17 s (9 steps) and 26 s (10 steps) on 16 vCPUs (Intel Xeon).", "r²SCAN relaxation, 3 runs (6 atoms): from 8 s (294 k-points, 2 steps) to 19 s (100 k-points, spin-polarised, 5 steps) on 4 vCPUs (AMD EPYC), summing to 45 s.", "r²SCAN single point with band energies (6 atoms, 300 k-points, bands at 160 k-points): 8 s on 4 vCPUs (AMD EPYC).", "Together these used 39 vCPU-minutes."]}}